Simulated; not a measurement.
{"formula": "Zr2Au3Ga", "space_group": "Fmmm", "property": "relaxed structure and formation energy", "method": {"name": "r²SCAN", "program": "our DFT code", "known_error": "On alloys and other crystals with few anions or none in our tests, it missed measured formation enthalpies by 0.05 eV per atom and volumes by 1.5% on average. Its competing phases and elements may have used any of our builds. Put on one zero, their energies agreed within 0.13 meV per atom in nine of ten, but about one magnetic run in fifty ended in another state."}, "notes": ["A learned potential took the relaxation's first steps, and DFT finished it. No distortion of lower symmetry was looked for, except any that an order of spins or orbitals brings, so the crystal may be unstable against one.", "The values with spin–orbit coupling rest on a further run, with no atom moved. All the others leave it out. In our tests on six compounds, our DFT code and VASP differed by 0.01 eV per atom on average in the coupling's effect on the formation energy.", "The hull is built from a list of measured and predicted phases of these elements, in the same method. Most of those were relaxed by a learned potential and then loosely by DFT, which in a few left the potential's cell as it was.", "In our tests the cohesive energies of 22 transition metals missed by 0.4 eV per atom on average, and a compound carries its elements' errors in proportion.", "The states at the Fermi level are averaged over about 0.1 eV.", "A label such as Zr1 counts that element's sites, in the structure's order.", "The formation energy is relative to ω-Zr (lower in r²SCAN than its usual form), fcc Au and α-Ga.", "Our list of phases has no other structure of this formula, so none was compared."], "structure": {"cell": {"a": 5.929, "b": 9.23, "c": 16}, "sites": [["Zr", "8f", 0.25, 0.25, 0.25], ["Zr", "8g", 0.2454, 0, 0], ["Au", "8i", 0, 0, 0.1704], ["Au", "16m", 0, 0.2413, 0.4143], ["Ga", "8i", 0, 0, 0.3329]], "relaxed_in": "r²SCAN", "before_relaxation": {"source": "a calculated one from the Alexandria database", "space_group": "Fmmm", "cell": {"a": 5.959, "b": 9.322, "c": 16.13}, "sites": [["Zr", "8f", 0.25, 0.25, 0.25], ["Zr", "8g", 0.2457, 0, 0], ["Au", "8i", 0, 0, 0.171], ["Au", "16m", 0, 0.2421, 0.4143], ["Ga", "8i", 0, 0, 0.3332]]}}, "values": {"formation_energy_eV_per_atom": -0.615, "energy_above_hull_meV_per_atom": 43, "cohesive_energy_eV_per_atom": 4.7, "band_gap_eV": 0.0, "states_at_fermi_level_per_eV_per_atom": 0.48, "unenhanced_sommerfeld_coefficient_mJ_per_K2_per_mol_of_atoms": 1.13, "density_g_per_cm3": 12.79, "volume_Å3_per_atom": 18.24, "magnetic_order": "none", "formation_energy_with_spin_orbit_eV_per_atom": -0.649, "band_gap_with_spin_orbit_eV": 0.0, "states_at_fermi_level_with_spin_orbit_per_eV_per_atom": 0.47, "dimensions_of_bonding": 3, "is_polar": false, "nearest_neighbours_Å": {"Au–Ga": 2.58, "Zr–Zr": 2.91}, "neighbours": {"Zr1": "2 Zr at 2.96 Å, 8 Au at 3.02 Å and 4 Ga at 3.05 Å", "Zr2": "2 Zr at 2.91 and 3.02 Å, 10 Au (4 at 3.02, 2 at 3.09 and 4 at 3.11 Å) and 2 Ga at 3.07 Å", "Au1": "3 Ga (1 at 2.60 and 2 at 2.96 Å), 2 Au at 2.75 Å and 6 Zr (4 at 3.02 and 2 at 3.09 Å)", "Au2": "1 Ga at 2.58 Å, 4 Au (1 at 2.74, 1 at 2.75 and 2 at 2.97 Å) and 6 Zr (4 at 3.02 and 2 at 3.11 Å)", "Ga": "5 Au (2 at 2.58, 1 at 2.60 and 2 at 2.96 Å) and 6 Zr (4 at 3.05 and 2 at 3.07 Å)"}, "shortest_distances_of_other_pairs_Å": {"Ga–Ga": 3.98}, "lowest_mixture_of_other_formulas": [{"formula": "ZrAu2", "space_group": "I4/mmm", "share_of_atoms": 0.5, "formation_energy_eV_per_atom": -0.637, "structure_is_from": "the Materials Project"}, {"formula": "ZrAuGa", "space_group": "P-6m2", "share_of_atoms": 0.5, "formation_energy_eV_per_atom": -0.68, "structure_is_from": "the Materials Project"}], "energy_above_that_mixture_meV_per_atom": 43}, "notes_on_the_results": {"notes": ["No lower state came from starting with parallel or opposed spins. The first, coarse run had moments, which died in the relaxation."]}, "run_times": {"relaxation_and_ground_state": ["The learned potential PET-MAD, first guess at the structure, which DFT may not use (12 atoms): 13 s on 4 vCPUs (Intel Xeon).", "Our DFT code, r²SCAN single point, 10 runs (12 atoms): from 12 s (192 k-points, light settings) to 36 s (189 k-points, spin-polarised, light settings) on 4 vCPUs (AMD EPYC), summing to 3.9 min.", "Our DFT code, r²SCAN single point, 4 runs (24 atoms, 96 k-points, spin-polarised, light settings): 25 to 52 s each on 16 vCPUs (AMD EPYC), summing to 2.4 min.", "Our DFT code, r²SCAN relaxation, 3 runs (12 atoms): from 21 s (405 k-points, 4 steps) to 31 s (189 k-points, spin-polarised, 6 steps) on 16 vCPUs (AMD EPYC), summing to 82 s.", "Our DFT code, r²SCAN single point with band energies (12 atoms, 245 k-points, bands at 198 k-points): 17 s on 16 vCPUs (AMD EPYC).", "Our DFT code, r²SCAN single point with density of states (12 atoms, 96 k-points, 768-point k-mesh for the density of states): 12 s on 16 vCPUs (AMD EPYC).", "Our DFT code, r²SCAN+SOC single point with density of states (12 atoms, 96 k-points, 768-point k-mesh for the density of states): 43 s on 16 vCPUs (AMD EPYC).", "Together these used 95 vCPU-minutes."]}}